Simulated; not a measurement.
{"series": "O3* → O2* + O* on Ru(0001)", "what_changes": "the layer that covers the face", "about": "These values are gathered from the members' own records, and the series may have further members that aren't given here. A pair of members is compared in the methods that have both. The methods disagree on it if two put it in opposite orders, each by more than any stated margin, and it's otherwise too close to tell if one is within that margin. Signs are counted likewise. A percentage is null where the mean size is within the margin. Agreement between methods doesn't show that they're right.", "quantities": [{"quantity": "the top above the free molecule, in eV", "methods_and_checks": ["Plane-wave PAW DFT. rev-vdW-DF2 made the structures and vibrations, from starts that learned potentials proposed, and r²SCAN+rVV10, optB88-vdW and RPBE are single points on those structures. optB88-vdW is close kin to rev-vdW-DF2, so their agreement shows little. RPBE has no dispersion, so it binds large fragments too weakly, to the slab and to each other. A star marks what is adsorbed. Energies are electronic, with no zero-point energy unless they say so. PET-MAD ran with D3 dispersion. A covered cell keeps its whole layer, and no barrier to getting through that is counted. Against 15 barriers of small molecules on Ru, Rh, Ir and NiAl, derived from measurements (three are those of functionals that match molecular beams, one of them RPBE), the mean absolute error was 0.41 eV (46% of the mean size) in rev-vdW-DF2, 0.50 (55%) in r²SCAN+rVV10, 0.35 (39%) in optB88-vdW and 0.16 (18%) in RPBE. On average rev-vdW-DF2 put the 7 from the gas 0.56 eV (77%) too low, the 5 splittings on the surface 0.29 eV (31%) too low and the 3 recombinations 0.28 eV (22%) too high. In rev-vdW-DF2, 29 differences between them of over 0.2 eV (0.87 on average) were 58% off, and 86% had the right sign. So rev-vdW-DF2 missed our pass mark (0.2 eV and 25%, with differences under 50% off and 85% right in sign). RPBE met it. Trends between faces are barely tested. No measured case had a halogen, a precursor or a large ligand, or was on Mo or a silicide. That check is of clean faces. Among spectators only two values were checked, water's binding among O on Ru and CO's barrier to burning among O on Rh (with 0.44 of a layer, against the measured 0.5), and the mean absolute error was 0.18 eV (20% of the mean size) in rev-vdW-DF2, 0.33 (37%) in r²SCAN+rVV10, 0.18 (21%) in optB88-vdW and 0.27 (30%) in RPBE. These are too few for a pass."], "members": [{"member": "cymene*, 1 in the cell, or 0.6 a nm² (cymene is p-cymene, C10H14)", "note": "On the lowest proposed path DFT found no saddle, and its start relaxed straight to the products. Its own record lists doubts.", "r²SCAN+rVV10": -4.05, "optB88-vdW": -3.75, "RPBE": -2.56}, {"member": "(Cp)*, 2 in the cell, or 1.3 a nm² (Cp is cyclopentadienyl, C5H5)", "note": "On the lowest proposed path DFT found no saddle, and its start relaxed straight to the products. Its own record lists doubts.", "rev-vdW-DF2": -3.53, "r²SCAN+rVV10": -3.91, "optB88-vdW": -3.64, "RPBE": -2.53}, {"member": "(EtCp)*, 2 in the cell, or 1.3 a nm² (EtCp is ethylcyclopentadienyl, C7H9)", "note": "On the lowest proposed path DFT found no saddle, and its start relaxed straight to the products.", "rev-vdW-DF2": -3.63, "r²SCAN+rVV10": -4.03, "optB88-vdW": -3.74, "RPBE": -2.35}, {"member": "PhEt*, 2 in the cell, or 1.3 a nm² (PhEt is ethylbenzene, C8H10)", "note": "On the lowest proposed path DFT found no saddle, and its start relaxed straight to the products. Its own record lists doubts.", "r²SCAN+rVV10": -3.97, "optB88-vdW": -3.63, "RPBE": -2.09}, {"member": "chd*, 2 in the cell, or 1.3 a nm² (chd is 1,3-cyclohexadiene, C6H8)", "note": "On the lowest proposed path DFT found no saddle, and its start relaxed straight to the products. Its own record lists doubts.", "r²SCAN+rVV10": -3.9, "optB88-vdW": -3.63, "RPBE": -2.46}, {"member": "cod*, 2 in the cell, or 1.3 a nm² (cod is 1,5-cyclooctadiene, C8H12)", "note": "On the lowest proposed path DFT found no saddle, and its start relaxed straight to the products. Its own record lists doubts.", "r²SCAN+rVV10": -3.97, "optB88-vdW": -3.67, "RPBE": -2.59}, {"member": "dmbd*, 2 in the cell, or 1.3 a nm² (dmbd is 2,3-dimethylbutadiene, C6H10)", "note": "On the lowest proposed path DFT found no saddle, and its start relaxed straight to the products. Its own record lists doubts.", "r²SCAN+rVV10": -3.9, "RPBE": -2.45}, {"member": "dmpd*, 2 in the cell, or 1.3 a nm² (dmpd is 2,4-dimethylpentadienyl, C7H11)", "note": "On the lowest proposed path DFT found no saddle, and its start relaxed straight to the products. Its own record lists doubts.", "r²SCAN+rVV10": -3.88, "RPBE": -2.45}, {"member": "hfac*, 2 in the cell, or 1.3 a nm² (hfac is hexafluoroacetylacetonate, C5HO2F6)", "note": "On the lowest proposed path DFT found no saddle, and its start relaxed straight to the products. Its own record lists doubts.", "r²SCAN+rVV10": -3.87, "optB88-vdW": -3.61, "RPBE": -2.49}, {"member": "(Cp)*, 3 in the cell, or 1.9 a nm² (Cp is cyclopentadienyl, C5H5)", "note": "On the lowest proposed path DFT found no saddle, and its start relaxed straight to the products. Its own record lists doubts.", "rev-vdW-DF2": -3.76, "r²SCAN+rVV10": -4.17, "optB88-vdW": -3.89, "RPBE": -2.65}, {"member": "(EtCp)*, 3 in the cell, or 1.9 a nm² (EtCp is ethylcyclopentadienyl, C7H9)", "note": "On the lowest proposed path DFT found no saddle, and its start relaxed straight to the products. Its own record lists doubts.", "r²SCAN+rVV10": -4.14, "optB88-vdW": -3.89, "RPBE": -2.42}, {"member": "(MeCp)*, 3 in the cell, or 1.9 a nm² (MeCp is methylcyclopentadienyl, C6H7)", "note": "On the lowest proposed path DFT found no saddle, and its start relaxed straight to the products. Its own record lists doubts.", "rev-vdW-DF2": -3.78, "r²SCAN+rVV10": -4.2, "optB88-vdW": -3.91, "RPBE": -2.61}, {"member": "acac*, 3 in the cell, or 1.9 a nm² (acac is acetylacetonate, C5H7O2)", "note": "On the lowest proposed path DFT found no saddle, and its start relaxed straight to the products. Its own record lists doubts.", "r²SCAN+rVV10": -3.74, "RPBE": -2.5}, {"member": "chd*, 3 in the cell, or 1.9 a nm² (chd is 1,3-cyclohexadiene, C6H8)", "note": "On the lowest proposed path DFT found no saddle, and its start relaxed straight to the products. Its own record lists doubts.", "r²SCAN+rVV10": -3.81, "optB88-vdW": -3.69, "RPBE": -2.39}, {"member": "CH2CHCHCH2*, 2 in the cell, or 2.0 a nm²", "note": "On the lowest proposed path DFT found no saddle, and its start relaxed straight to the products. Its own record lists doubts.", "rev-vdW-DF2": -3.72, "r²SCAN+rVV10": -4.09, "optB88-vdW": -3.89, "RPBE": -2.73}, {"member": "tmm*, 2 in the cell, or 2.0 a nm² (tmm is trimethylenemethane, C4H6)", "note": "On the lowest proposed path DFT found no saddle, and its start relaxed straight to the products. Its own record lists doubts.", "r²SCAN+rVV10": -3.98, "optB88-vdW": -3.69, "RPBE": -2.53}, {"member": "acac*, 4 in the cell, or 2.5 a nm² (acac is acetylacetonate, C5H7O2)", "note": "On the lowest proposed path DFT found no saddle, and its start relaxed straight to the products. Its own record lists doubts.", "r²SCAN+rVV10": -3.25, "optB88-vdW": -3.39, "RPBE": -2.56}, {"member": "C2H5*, 3 in the cell, or 2.9 a nm²", "note": "On the lowest proposed path DFT found no saddle, and its start relaxed straight to the products. Its own record lists doubts. ", "r²SCAN+rVV10": -3.45, "optB88-vdW": -3.42, "RPBE": -2.11}, {"member": "CH2CHCH2*, 3 in the cell, or 2.9 a nm²", "note": "On the lowest proposed path DFT found no saddle, and its start relaxed straight to the products. Its own record lists doubts.", "rev-vdW-DF2": -3.76, "r²SCAN+rVV10": -4.24, "optB88-vdW": -3.86, "RPBE": -2.47}, {"member": "PF3*, 3 in the cell, or 2.9 a nm²", "note": "In DFT a rough band between a minimum of the reactants and one of the products showed no saddle above both, so the top is the highest minimum on it. Its own record lists doubts.", "rev-vdW-DF2": -0.08, "r²SCAN+rVV10": -0.1, "optB88-vdW": -0.13, "RPBE": 0.02}, {"member": "tmm*, 3 in the cell, or 2.9 a nm² (tmm is trimethylenemethane, C4H6)", "note": "On the lowest proposed path DFT found no saddle, and its start relaxed straight to the products. Its own record lists doubts.", "r²SCAN+rVV10": -4.01, "optB88-vdW": -3.64, "RPBE": -2.02}, {"member": "Me-amd*, 5 in the cell, or 3.1 a nm² (Me-amd is N,N'-dimethylacetamidinate, C4H9N2)", "note": "On the lowest proposed path DFT found no saddle, and its start relaxed straight to the products. Its own record lists doubts.", "r²SCAN+rVV10": -3.86, "optB88-vdW": -3.63, "RPBE": -1.9}, {"member": "C2H5*, 5 in the cell, or 4.9 a nm²", "note": "On the lowest proposed path DFT found no saddle, and its start relaxed straight to the products. Its own record lists doubts. ", "r²SCAN+rVV10": -3.94, "optB88-vdW": -3.77, "RPBE": -2.23}, {"member": "CH3*, 6 in the cell, or 5.9 a nm²", "note": "On the lowest proposed path DFT found no saddle, and its start relaxed straight to the products. Its own record lists doubts.", "r²SCAN+rVV10": -3.62, "RPBE": -2.36}, {"member": "Cl*, 6 in the cell, or 5.9 a nm²", "note": "On the lowest proposed path DFT found no saddle, and its start relaxed straight to the products. Its own record lists doubts.", "rev-vdW-DF2": -2.91, "optB88-vdW": -3.08, "RPBE": -1.88}, {"member": "O*, 6 in the cell, or 5.9 a nm²", "note": "On the lowest proposed path DFT found no saddle, and its start relaxed straight to the products.", "r²SCAN+rVV10": -3.5, "optB88-vdW": -3.22, "RPBE": -2.12}, {"member": "CO*, 10 in the cell, or 9.8 a nm²", "note": "On the lowest proposed path DFT found no saddle, and its start relaxed straight to the products. Its own record lists doubts.", "rev-vdW-DF2": -3.19, "r²SCAN+rVV10": -3.49, "optB88-vdW": -3.26, "RPBE": -1.76}, {"member": "O*, 10 in the cell, or 9.8 a nm²", "note": "In DFT a rough band between a minimum of the reactants and one of the products showed no saddle above both, so the top is the highest minimum on it. Its own record lists doubts.", "rev-vdW-DF2": -2.65, "r²SCAN+rVV10": -3.03, "optB88-vdW": -2.68, "RPBE": -1.53}]}]}